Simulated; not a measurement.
{"property": "XPS core-level shifts at a defect", "host": "Hf₀.₅Zr₀.₅O₂ in hafnia's polar orthorhombic form, with Hf and Zr in alternate (001) planes", "formula": "HfZrO4", "space_group": "Pc", "defect": "F on a site of O", "symbol": "F_O(+1)", "charge": 1, "series": ["Core-level shifts of the host's atoms around a guest on a site of O in Hf₀.₅Zr₀.₅O₂ in hafnia's polar orthorhombic form, with Hf and Zr in alternate (001) planes"], "method": "Every value is calculated by DFT, and not measured, in the plane-wave PAW program VASP 6.6.1. The cell has 144 sites, on a lattice from r²SCAN in our DFT code, with one mean-value k-point, a cutoff of 410 eV and the PAW files F, Hf_sv_GW, O and Zr_sv. The start is the lowest state of this charge in an earlier search of many sites, shapes and spins, in r²SCAN and HSE06. Its relaxation is in the meta-GGA r²SCAN, as a closed shell. That state's bonds, charges and core levels are used to choose at most three atoms, within 5.5 Å of the defect. On that structure, r²SCAN, the screened hybrid HSE06 and the GGA PBEsol give each one's binding energy as the difference of two total energies (ΔSCF), without and with a whole core hole. Its electron leaves the cell, the valence electrons relax, and the atoms and the other core electrons are held. The hole has no spin, and there is no spin–orbit coupling. Such an energy holds a constant of the PAW file, so only its shift is given, from a reference in the same supercell. Our own code aligns each cell with the perfect one by its far atoms' core levels, and takes out the potential of a charged defect's images, as Kumagai and Oba's point charges (Phys. Rev. B 89, 195205) in the crystal's calculated static permittivity. Bader charges are from critic2, with the smooth valence density summed in the whole density's basins, so they can differ from all-electron ones. The warm-ups start from neutral atoms' density, which in a charged cell draws a harmless warning from VASP's mixer (BRMIX).", "definitions": "A positive shift is to a higher binding energy. It's that between two peaks of one sample, with one Fermi level, in the limit of few defects. A defect that moves the Fermi level also moves all the peaks together, which isn't counted. A charged defect's own potential is counted, with no screening by free carriers or by a nearby defect of the other sign. The initial-state part is from the Kohn–Sham core level in the ground state, and the screening part is the rest, which is negative where the electrons screen the hole better than at the reference. The final state is the one that an SCF with a closed shell reached, and there are no satellites, widths or intensities. Few atoms lie beside a dilute defect, so a shift doesn't show that its peak could be seen. A small v is a vacancy.", "lab_check": "This method missed its lab check, whose mark was a mean miss of 25%. On 36 shifts of a host's atom with one or two known bonds changed, r²SCAN's mean miss was 0.63 eV, or 56% of the measured shifts' mean size (59% in HSE06 and 52% in PBEsol). Of the 34 that were measured at 0.3 eV or more, it gave 33 the right sign and 1 almost no shift, but it gave the smaller shift of Si–H in silicon the wrong sign. All are lines of O, C, Si, Ge or As, so no metal's line was checked, and none was measured at a lone defect in a bulk crystal. They are of the same bond at a surface, at an interface or in a film, where its strain, screening and charge differ. Our shift was too large in 13 of the 14 where our defect was charged (mostly O–H), and too small in 15 of the 22 where it was neutral. On 6 shifts between two forms of a guest, mostly in heavily doped or implanted samples, r²SCAN's mean miss was 2.55 eV (89%), with every sign right. Most of that miss is from two shifts in SiO₂ between forms of opposite charge, which it made about 2.5 times too large.", "known_error": "In our tests in r²SCAN, a cell about twice as large moved 35 shifts at 16 charged defects by a mean 0.02 eV (1.5% of their mean size) and at most 0.08, and 12 shifts at 6 neutral ones by a mean 0.04 eV (6%) and at most 0.15, at a deep defect in silicon. A cutoff of 600 eV with harder PAW files for the light elements moved 20 shifts by a mean 0.01 eV (0.7%). Like atoms' core levels in the perfect cells differ by up to 0.04 eV, and mostly by under 0.01, so a shift of under 0.1 eV means little. Searching 61 defects again, with three times the random moves, found a lower state at 7 of their 183 stable charges (4%).", "notes": ["F's own line isn't given, as this defect is the reference for F's other forms in this crystal.", "In our tests on a few gas molecules, this PAW file for Hf, with its frozen core, made Hf 4f shifts from the HfO₂ molecule's line about 0.3 eV (19%) larger than all-electron ΔSCF's in PySCF."], "lines": [{"line": "Hf 4f", "atom": "Hf2", "which": "the Hf whose bonds the defect changes most, or one of several such, which is on or near a site of its own, 2.1 Å from the nearest part of the defect", "neighbours_in_r²SCAN": "6 O at 2.09 to 2.21 Å and 1 F at 2.14 Å", "Bader_charge_in_r²SCAN_e": 2.67, "against": "the line of Hf in the perfect crystal", "shift_eV": {"r²SCAN": 0.43, "HSE06": 0.45, "PBEsol": 0.4}, "agreement_between_methods": "The three methods agree on the sign. They span 0.05 eV, or 12% of their mean size.", "parts_in_r²SCAN_eV": {"initial_state": 0.39, "screening": 0.04}, "alignment_and_images_included_in_r²SCAN_eV": 0.14, "reference_sites_in_r²SCAN": [{"neighbours": "7 O at 2.04 to 2.25 Å", "Bader_charge_e": 2.66}]}, {"line": "O 1s", "atom": "O18", "which": "of the O at and around the defect, the one with the largest initial-state shift, which is on or near a site of its own, 4.2 Å from the nearest part of the defect", "neighbours_in_r²SCAN": "2 Hf at 2.11 to 2.14 Å and 2 Zr at 2.17 to 2.30 Å", "Bader_charge_in_r²SCAN_e": -1.33, "against": "the line of O on the same kind of site in the perfect crystal", "shift_eV": {"r²SCAN": 0.37, "HSE06": 0.38, "PBEsol": 0.36}, "shift_from_the_mean_line_of_all_its_sites_eV": {"r²SCAN": 0.58, "HSE06": 0.61, "PBEsol": 0.58}, "agreement_between_methods": "The three methods agree on the sign. They span 0.02 eV, or 5% of their mean size.", "parts_in_r²SCAN_eV": {"initial_state": 0.33, "screening": 0.04}, "alignment_and_images_included_in_r²SCAN_eV": 0.13, "reference_sites_in_r²SCAN": [{"is_this_atom's": true, "share": 0.25, "neighbours": "2 Hf at 2.12 to 2.24 Å and 2 Zr at 2.15 to 2.26 Å", "Bader_charge_e": -1.34, "shift_from_the_mean_eV": 0.21}, {"share": 0.25, "neighbours": "2 Hf at 2.13 to 2.25 Å and 2 Zr at 2.13 to 2.26 Å", "Bader_charge_e": -1.34, "shift_from_the_mean_eV": 0.23}, {"share": 0.25, "neighbours": "2 Hf at 2.04 to 2.13 Å and 1 Zr at 2.17 Å", "Bader_charge_e": -1.32, "shift_from_the_mean_eV": -0.22}, {"share": 0.25, "neighbours": "2 Zr at 2.04 to 2.16 Å and 1 Hf at 2.13 Å", "Bader_charge_e": -1.32, "shift_from_the_mean_eV": -0.22}]}, {"line": "Zr 3d", "atom": "Zr4", "which": "the Zr whose bonds the defect changes most, or one of several such, which is on or near a site of its own, 2.3 Å from the nearest part of the defect", "neighbours_in_r²SCAN": "6 O at 2.03 to 2.25 Å and 1 F at 2.32 Å", "Bader_charge_in_r²SCAN_e": 2.67, "against": "the line of Zr in the perfect crystal", "shift_eV": {"r²SCAN": 0.28, "HSE06": 0.3, "PBEsol": 0.27}, "agreement_between_methods": "The three methods agree on the sign. They span 0.03 eV, or 11% of their mean size.", "parts_in_r²SCAN_eV": {"initial_state": 0.26, "screening": 0.02}, "alignment_and_images_included_in_r²SCAN_eV": 0.14, "reference_sites_in_r²SCAN": [{"neighbours": "7 O at 2.04 to 2.26 Å", "Bader_charge_e": 2.67}]}], "structure_in_r²SCAN": {"shape": "One F lies on a 3-fold site of O, with 2 Hf at 2.14 to 2.28 Å, 1 Zr at 2.32 Å and 5 O at 2.49 to 2.73 Å. The site of O that holds F is of kind 3 of 4, which has 2 Hf at 2.04 to 2.13 Å and 1 Zr at 2.17 Å in the perfect crystal.", "largest_force_eV_per_Å": 0.03, "triplet_above_the_closed_shell_at_this_structure_and_k_point_eV": 4.62, "nearest_and_most_shifted_atoms": {"columns": "atom, x, y and z (Å from the defect's middle), Bader charge (e), and initial-state shift (eV; Hf 4f, O 1s and Zr 3d) from its own site in the perfect crystal, or for one of the defect's own atoms from its reference", "rows": ["F1 0.000 0.000 0.000 -0.81 –", "Hf2 0.939 1.779 0.728 +2.67 +0.39", "Hf3 -1.860 -1.105 0.728 +2.66 +0.27", "Zr4 0.577 -1.105 -1.954 +2.67 +0.26", "O5 -0.724 -2.313 -0.579 -1.34 +0.25", "O6 2.557 0.639 -0.034 -1.32 +0.21", "O7 -2.622 0.606 -0.037 -1.32 +0.19", "O8 -1.231 -0.041 2.442 -1.32 +0.16", "O9 -0.674 2.592 -0.553 -1.35 +0.21", "O10 1.893 -2.015 -0.583 -1.34 +0.21", "O11 -1.213 -0.069 -2.556 -1.32 +0.15", "O12 1.389 0.662 2.469 -1.32 +0.15", "O13 1.387 0.648 -2.574 -1.32 +0.15", "O14 -0.524 -2.407 1.941 -1.34 +0.17", "Zr15 -2.086 1.637 -1.861 +2.67 +0.13", "O16 -0.494 2.665 1.970 -1.33 +0.17", "O17 1.955 3.061 -0.568 -1.33 +0.22", "O18 2.131 3.029 1.948 -1.33 +0.33", "O19 -3.161 -2.058 1.971 -1.33 +0.29", "O20 2.121 -2.041 -3.144 -1.33 +0.28"]}, "primitive_cell_Å": ["0.0000 5.0511 0.0000", "-0.0077 0.0000 5.0781", "5.2654 0.0000 -0.0080"], "supercell_matrix": [[-2, 1, -1], [1, -2, -1], [-1, -2, 1]], "nearest_image_Å": 12.5}, "run_times": ["r²SCAN relaxation in VASP, with core levels and a triplet's single point (144 atoms): 876 s on 16 vCPUs (AMD EPYC).", "r²SCAN relaxation of the perfect cell in VASP, with core levels (144 atoms): 748 s on 16 vCPUs (AMD EPYC).", "r²SCAN single point in VASP, and its Bader charges in critic2, 2 runs (144 atoms): 203 to 243 s each on 16 vCPUs (AMD EPYC, Intel Xeon).", "r²SCAN single points without a core hole and with each, in VASP, from a semilocal warm-up, 4 runs (144 atoms): 438 to 1,191 s each on 16 vCPUs (AMD EPYC, Intel Xeon).", "HSE06 single point without a core hole, in VASP, from a semilocal warm-up, 2 runs (144 atoms): 1,034 to 1,276 s each on 16 vCPUs (AMD EPYC, Intel Xeon).", "HSE06 single point with a core hole, in VASP, from a semilocal warm-up, 9 runs (144 atoms): 953 to 1,467 s each on 16 vCPUs (AMD EPYC, Intel Xeon).", "PBEsol single points without a core hole and with each, in VASP, from a semilocal warm-up, 4 runs (144 atoms): 208 to 577 s each on 16 vCPUs (AMD EPYC, Intel Xeon).", "PBEsol single point without a core hole, in VASP, from a semilocal warm-up (144 atoms): 122 s on 16 vCPUs (AMD EPYC)."]}